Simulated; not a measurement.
{"formula": "ZnFeO(BO3)", "space_group": "Pmc2_1", "property": "Bader charges", "method": {"name": "r²SCAN+U (U = 2.5 eV on Fe), with Bader's analysis of the density", "program": "our DFT code", "known_error": "In our tests on over 100 crystals, our DFT code's and VASP's mean charges of an element differed by 0.01 e in the median, and by about 0.3 e at most, in perchlorates, where our DFT code's match a calculation with all the electrons."}, "notes": ["Sites are numbered by element in the order of the structure's list, and are given only where an element's atoms differ by 0.05 e or more.", "A Bader charge is not an oxidation state: in a salt it's usually smaller, and in an alloy it also counts how the atoms share the space.", "Our own script averages the atoms' charges, and gives any maximum of the density on a bond between two like atoms of a non-metal or metalloid to those atoms.", "The remaining notes are on the crystal's structure and ground state.", "In our tests on oxides, the gap in r²SCAN with a U missed measured ones by 0.5 eV on average, and was about as often too wide as too narrow.", "r²SCAN+U can choose the wrong magnetic order, or give one to a crystal that really has none."], "values": {"mean_charges_e": {"Zn": 1.41, "Fe": 1.95, "B": 2.41, "O": -1.44}, "charges_of_unlike_sites_e": {"O1": -1.25, "O2": -1.52, "O3": -1.48, "O4": -1.51, "O5": -1.5, "O6": -1.52, "O7": -1.49, "O8": -1.25}, "mean_basin_volumes_Å3": {"Zn": 8.6, "Fe": 7.8, "B": 1.6, "O": 12.5}}, "structure": {"cell": {"a": 3.133, "b": 9.369, "c": 9.255}, "sites": [["Zn", "2a", 0, 0.0572, 0], ["Zn", "2a", 0, 0.316, 0.484], ["Fe", "2b", 0.5, 0.1767, 0.717], ["Fe", "2b", 0.5, 0.4448, 0.2049], ["B", "2a", 0, 0.3733, 0.9355], ["B", "2b", 0.5, 0.1301, 0.2621], ["O", "2a", 0, 0.1324, 0.6008], ["O", "2a", 0, 0.2437, 0.8686], ["O", "2a", 0, 0.3841, 0.0845], ["O", "2a", 0, 0.4995, 0.8561], ["O", "2b", 0.5, 0.0036, 0.3414], ["O", "2b", 0.5, 0.1272, 0.1164], ["O", "2b", 0.5, 0.2619, 0.3333], ["O", "2b", 0.5, 0.3692, 0.6265]], "relaxed_in": "r²SCAN+U (U = 2.5 eV on Fe)", "starting_structure": "a calculated one from the Alexandria database"}, "ground_state": {"method": "r²SCAN+U", "program": "our DFT code", "energy_above_hull_meV_per_atom": 43, "magnetic_order": "antiferromagnetic"}, "run_times": {"this_property": ["Our DFT code, r²SCAN+U single point with Bader charges (56 atoms, 72 k-points, spin-polarised): 2.0 min on 16 vCPUs (AMD EPYC)."]}}